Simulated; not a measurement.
{"formula": "LaYSb2O8", "space_group": "I-4", "property": "Bader charges", "method": {"name": "r²SCAN, with Bader's analysis of the density", "program": "our DFT code", "known_error": "In our tests on over 100 crystals, our DFT code's and VASP's mean charges of an element differed by 0.01 e in the median, and by about 0.3 e at most, in perchlorates, where our DFT code's match a calculation with all the electrons."}, "notes": ["A Bader charge is not an oxidation state: in a salt it's usually smaller, and in an alloy it also counts how the atoms share the space.", "Our own script averages the atoms' charges, and gives any maximum of the density on a bond between two like atoms of a non-metal or metalloid to those atoms.", "The values leave out spin–orbit coupling.", "The remaining notes are on the crystal's structure and ground state.", "The gap in r²SCAN is typically 20 to 30% too narrow, by our tests."], "values": {"mean_charges_e": {"La": 2.25, "Y": 2.33, "Sb": 2.93, "O": -1.31}, "mean_basin_volumes_Å3": {"La": 17.1, "Y": 12.3, "Sb": 10.7, "O": 13.9}}, "structure": {"cell": {"a": 5.32, "c": 11.421}, "sites": [["La", "2a", 0, 0, 0], ["Y", "2c", 0, 0.5, 0.25], ["Sb", "2b", 0, 0, 0.5], ["Sb", "2d", 0, 0.5, 0.75], ["O", "8g", 0.1637, 0.2512, 0.4104], ["O", "8g", 0.1811, 0.7484, 0.8335]], "relaxed_in": "r²SCAN", "starting_structure": "a calculated one from the Alexandria database"}, "ground_state": {"method": "r²SCAN", "program": "our DFT code", "energy_above_hull_meV_per_atom": 69, "magnetic_order": "none"}, "run_times": {"this_property": ["Our DFT code, r²SCAN single point with Bader charges (12 atoms, 245 k-points): 19 s on 4 vCPUs (AMD EPYC)."]}}